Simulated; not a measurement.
{"subject": "Diffusion of one Cl adatom on Au(111)", "series": ["Adatoms on Au(111), in which the adatom changes", "Cl adatoms on metals' close-packed faces, in which the substrate's metal changes"], "substrate": "The cell has Au₆₄ and one adatom, in 11.60 × 11.60 Å at 60°, and is 22.6 Å high. It was cut from the fcc crystal (a = 4.101 Å in r²SCAN+rVV10), with close-packed rows along x, and its lowest 32 atoms are held. The clean slab was relaxed in each semilocal method, also from one random shake, which found nothing lower by over 0.02 eV. No other reconstruction was tried, whatever the real face does.", "method": {"r²SCAN+rVV10": "Plane-wave PAW in the DFT code, with a cutoff of 450 eV (the middle of a smooth one), 3 × 3 k-points centred on Γ, Gaussian smearing of 0.15 eV extrapolated to zero, and a dipole correction. Sites and saddles were run without spin, unless a test of each found a lower magnetic state. Each site and saddle is converged to 0.03 eV/Å on DFT's own forces, and each saddle's DFT curvature along its path is negative or nearly zero, unless a doubt says otherwise. Forces had an SCF tolerance of 1e-6 eV an atom, which is looser than the default. Each energy had the default, and the program's search for lower electronic states.", "PBEsol": "Converged in the same way at its own lattice constant (-0.4%), with a cutoff of 420 eV. Its points began at r²SCAN+rVV10's, and it had no search of its own for other sites or paths.", "RPBE": "Converged in the same way at its own lattice constant (+2.4%), with a cutoff of 420 eV. Its points began at r²SCAN+rVV10's, and it had no search of its own for other sites or paths.", "search": "The learned potential PET-MAD-S v1.6.0 and then PET-OMAD-S v1.0.0, corrected to this case's 11 r²SCAN+rVV10 points, proposed the structures. From 6 unlike places it found 2 sites and traced 2 paths between sites. Exchange with the surface's atoms isn't covered. Every energy here is DFT's, but which sites a saddle joins, and the stability of each point in other directions, rest on that corrected potential.", "left_out": "The energies have no zero-point or thermal part, and no spin–orbit coupling. The cell is neutral, and the surface has no defects but those named."}, "known_errors": ["Against 87 measured barriers on flat faces, mostly of metals, r²SCAN+rVV10's median error is 26% (0.08 eV), more often too high than too low, which misses our mark of 20%. Between cases that share an adatom or a substrate and differ by over 0.1 eV, it has the right order in 169 of 186 pairs, with a mean error of 47% of the mean difference. The measurements have errors too, and those of different laboratories sometimes differ severalfold. On the 67 that all three have, the median errors are 25% in r²SCAN+rVV10, 26% in PBEsol and 19% in RPBE.", "Against 26 measured adsorption energies of metal atoms, nearly all on metals, r²SCAN+rVV10's median error is 26% (0.53 eV; always guessing the measured median gives 15%), and it binds too strongly in 21. That misses our mark of 10%.", "A harder search from other starts, begun on another potential, was made for 24 random cases of this sort. It changed none of 31 barriers by over 0.03 eV, and 2 more had a value in only one of the searches. Rearranged structures are only met by chance, and it met one over 0.1 eV below the usual search's lowest in 1 of those cases. In one its lowest site was 1.6 eV (20%) higher.", "In 15 random cases on flat metals, two more layers with a finer k-mesh and more vacuum changed barriers by a mean of 0.01 eV (2% of their mean size) and at most 0.03 eV, and adsorption energies by a mean of 0.04 eV (1% or less of their mean size) and at most 0.14 eV. In 1 case the larger cell gave no barrier. In one more the two cells' lowest sites were unlike structures, 2.8 eV apart.", "In 11 random cases on flat metals, a wider cell changed barriers by a mean of 0.01 eV (3% of their mean size) and at most 0.07 eV, and adsorption energies by a mean of 0.04 eV (1% of their mean size) and at most 0.11 eV. In one more the two cells' lowest sites were unlike structures, 1.1 eV apart."], "meanings": "An adsorption energy is from the clean slab and the free atom, and is negative where the atom binds. A barrier for hopping is the highest saddle on the lowest route that was found from the adatom's lowest site to a copy of it, less that site's energy. A structure counts as rearranged, and not as a site, if an atom of the slab has left its place, or if the adatom lies over 2 Å below where it would touch the slab from above (by covalent radii).", "energies_eV": {"barrier for hopping, in the easiest direction": {"r²SCAN+rVV10": 0.054, "PBEsol": 0.056, "RPBE": 0.041}, "adsorption energy": {"r²SCAN+rVV10": -2.692, "PBEsol": -2.73, "RPBE": -2.12}}, "agreement_between_methods": ["The barrier for hopping spans 0.015 eV among these 3 methods, or 30% of their mean size.", "The adsorption energy spans 0.610 eV among these 3 methods, or 24% of their mean size.", "They agree on the sign of each energy that more than one of them gives."], "rates_per_second": {"about": "At 25, 100, 250 and 400 °C, for crossing one copy of that saddle from the site that its barrier counts from, by transition-state theory with no tunnelling or recrossing. Every method takes r²SCAN+rVV10's prefactors, which treat the adatom alone, on a held slab, as a quantum harmonic oscillator. The prefactors haven't been checked against measurements, and an error of 0.1 eV in a barrier changes a rate 49-fold at 25 °C and 5.6-fold at 400 °C.", "hopping, in the easiest direction": {"prefactor": "2.0e12, 2.0e12, 2.0e12, 2.0e12 (from vibrations of 2.5, 2.5 and 5.6 THz at the site, and 2.8 and 6.1 THz across the saddle)", "note": "The barrier is under 3 kT from 25 °C in r²SCAN+rVV10, PBEsol and RPBE. The motion is then no longer by separate hops, and the rate is only a scale.", "r²SCAN+rVV10": "2.4e11, 3.7e11, 6.0e11, 7.9e11", "PBEsol": "2.3e11, 3.5e11, 5.8e11, 7.6e11", "RPBE": "4.0e11, 5.6e11, 8.0e11, 9.8e11", "fastest_over_slowest": "1.8, 1.6, 1.4, 1.3"}}, "routes_in_r²SCAN+rVV10": {"barrier for hopping, in the easiest direction": "Routes of this height span the whole plane. On the corrected potential one of them has 2 moves, of 1.7 and 1.7 Å, and advances by (1.4, 2.5) Å."}, "sites_and_saddles_in_r²SCAN+rVV10": {"lowest site": {"place": "an fcc hollow (above no atom of the second layer)", "nearest_neighbours_A": "3 Au at 2.64", "height_over_the_clean_slab's_outermost_atom_A": 1.88, "most_displaced_atom_of_the_slab": "Au, by 0.17 Å", "adatom's_Bader_charge_e": -0.44, "adatom's_Hirshfeld_moment_muB": 0.0, "change_in_the_work_function_eV": 0.17, "atoms_around_the_adatom_A": "Cl 0.00 0.00 0.00; Au -1.59 -0.92 -1.89; Au 1.60 -0.92 -1.89; Au 0.00 1.84 -1.89; Au 0.00 -3.38 -1.92; Au 2.94 1.70 -1.92; Au -2.93 1.70 -1.92"}, "saddle of the hop": {"energy_over_the_lowest_site_eV": 0.054, "place": "0.3 Å from a bridge", "nearest_neighbours_A": "2 Au at 2.58", "height_over_the_clean_slab's_outermost_atom_A": 2.04, "most_displaced_atom_of_the_slab": "Au, by 0.11 Å", "adatom's_Bader_charge_e": -0.45, "adatom's_Hirshfeld_moment_muB": 0.0, "change_in_the_work_function_eV": 0.27, "adatom's_rough_share_of_the_motion_along_the_path": 0.96, "atoms_around_the_adatom_A": "Cl 0.00 0.00 0.00; Au 1.56 0.27 -2.03; Au -1.56 0.27 -2.04; Au 0.00 -2.32 -2.08; Au 0.00 2.84 -2.08; Au 2.93 -2.28 -2.04; Au -2.93 -2.28 -2.04"}, "other site 1": {"energy_over_the_lowest_site_eV": 0.041, "place": "an hcp hollow (above an atom of the second layer)", "nearest_neighbours_A": "3 Au at 2.67", "height_over_the_clean_slab's_outermost_atom_A": 1.99, "most_displaced_atom_of_the_slab": "Au, by 0.10 Å", "adatom's_Bader_charge_e": -0.45, "adatom's_Hirshfeld_moment_muB": 0.0, "change_in_the_work_function_eV": 0.24, "atoms_around_the_adatom_A": "Cl 0.00 0.00 0.00; Au 1.54 0.89 -2.00; Au 0.00 -1.78 -2.00; Au -1.54 0.89 -2.00; Au 2.93 -1.70 -2.00; Au 0.00 3.39 -2.00; Au -2.94 -1.70 -2.00"}}, "clean_surface": {"work_function_eV": {"r²SCAN+rVV10": 5.18, "PBEsol": 5.23, "RPBE": 4.95}, "top_layer's_d_band_centre_from_the_Fermi_level_eV": {"r²SCAN+rVV10": {"Au": -3.71}}}, "free_atom": {"moment_muB": {"r²SCAN+rVV10": 1.0, "PBEsol": 1.0, "RPBE": 1.0}}, "run_times": ["r²SCAN+rVV10 relaxation of a bulk metal in the DFT code (1 atoms): 8 s on 8 vCPUs (AMD EPYC).", "r²SCAN+rVV10 relaxation of a clean slab (64 atoms): 400 s on 16 vCPUs (AMD EPYC).", "search for sites and paths on the learned potential PET-MAD-S v1.6.0 (65 atoms): 124 s on 8 vCPUs (AMD EPYC).", "r²SCAN+rVV10 single points that steer the search in the DFT code, 3 runs (65 atoms): 82 to 242 s each on 16 vCPUs (AMD EPYC, AMD EPYC 9755).", "search for sites and paths on the learned potential PET-OMAD-S v1.0.0, corrected to the DFT points so far, 3 runs (65 atoms): 86 to 115 s each on 8 vCPUs (AMD EPYC).", "r²SCAN+rVV10 points that settle a minimum, and its search for lower states, in the DFT code, 2 runs (65 atoms): 382 to 736 s each on 16 vCPUs (AMD EPYC, Intel Xeon).", "r²SCAN+rVV10 points that settle a saddle, and its search for lower states, in the DFT code (65 atoms): 426 s on 16 vCPUs (AMD EPYC).", "r²SCAN+rVV10 single point of a clean slab, with the search for lower states, in the DFT code (64 atoms): 299 s on 16 vCPUs (AMD EPYC).", "r²SCAN+rVV10 states of a free atom in the DFT code (1 atoms): 175 s on 8 vCPUs (AMD EPYC).", "r²SCAN+rVV10 single points for the adatom's vibrations in the DFT code, 2 runs (65 atoms): 296 to 549 s each on 16 vCPUs (AMD EPYC, Intel Xeon).", "PBEsol relaxation of a bulk metal in the DFT code (1 atoms): 7 s on 8 vCPUs (AMD EPYC).", "PBEsol relaxation of a clean slab, 2 runs (64 atoms): 18 to 185 s each on 16 vCPUs (AMD EPYC).", "PBEsol single point of a clean slab, with the search for lower states, in the DFT code (64 atoms): 193 s on 16 vCPUs (AMD EPYC).", "PBEsol states of a free atom in the DFT code (1 atoms): 29 s on 8 vCPUs (AMD EPYC).", "PBEsol points that settle a minimum, and its search for lower states, in the DFT code, 2 runs (65 atoms): 209 s each on 16 vCPUs (AMD EPYC).", "PBEsol points that settle a saddle, and its search for lower states, in the DFT code (65 atoms): 247 s on 16 vCPUs (AMD EPYC).", "RPBE relaxation of a bulk metal in the DFT code (1 atoms): 7 s on 8 vCPUs (AMD EPYC).", "RPBE relaxation of a clean slab, 2 runs (64 atoms): 19 to 195 s each on 16 vCPUs (AMD EPYC).", "RPBE single point of a clean slab, with the search for lower states, in the DFT code (64 atoms): 187 s on 16 vCPUs (AMD EPYC).", "RPBE states of a free atom in the DFT code (1 atoms): 31 s on 8 vCPUs (AMD EPYC).", "RPBE points that settle a minimum, and its search for lower states, in the DFT code, 2 runs (65 atoms): 297 to 304 s each on 16 vCPUs (AMD EPYC).", "RPBE points that settle a saddle, and its search for lower states, in the DFT code (65 atoms): 789 s on 16 vCPUs (Intel Xeon)."]}